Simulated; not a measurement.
{"formula": "MgH4C4O6", "space_group": "C2/c", "property": "spin–orbit splittings at the band edges", "method": {"name": "r²SCAN with spin–orbit coupling", "program": "dft", "known_error": "In our tests on 11 semiconductors with no atom heavier than tellurium, r²SCAN's split-off energies were typically 5% under the measured ones (in Carrier and Wei, arXiv:cond-mat/0403409), while its gaps are usually too narrow, and its spin splittings have had only one test against measurement (Sakano et al., arXiv:1205.3005)."}, "notes": ["The bands, and so the gap, were made self-consistent with spin–orbit coupling, with no atom moved.", "The crystal has an inversion, which with time reversal keeps every level twofold, so no band's spins are split.", "Coordinates of k are in the reciprocal axes of the conventional cell.", "The remaining notes are on the crystal's structure and ground state.", "The gap in r²SCAN is typically 20 to 30% too narrow, by our tests."], "structure": {"cell": {"a": 6.774, "b": 9.36, "c": 9.437, "beta": 108.1}, "sites": [["Mg", "4e", 0, 0.1434, 0.25], ["H", "8f", 0.0956, 0.1609, 0.5556], ["H", "8f", 0.0722, 0.3534, 0.9248], ["C", "8f", 0.1538, 0.283, 0.0166], ["C", "8f", 0.2271, 0.3695, 0.1608], ["O", "8f", 0.0215, 0.1733, 0.0372], ["O", "8f", 0.2123, 0.0061, 0.8457], ["O", "8f", 0.2242, 0.3047, 0.2782]], "relaxed_in": "r²SCAN", "starting_structure": "a measured one from the Crystallography Open Database"}, "values": {"r²SCAN_gap_without_the_coupling_eV": 4.73, "r²SCAN_gap_with_the_coupling_eV": 4.73, "valence_top_at": "near k = (0.56, 0, −0.5)", "conduction_bottom_at": "Γ", "valence_spin_splitting_meV": 0, "valence_spin_splitting_coefficient_α_eV_Å": 0, "conduction_spin_splitting_meV": 0, "conduction_spin_splitting_coefficient_α_eV_Å": 0}, "ground_state": {"method": "r²SCAN", "program": "dft", "energy_above_hull_meV_per_atom": 137, "magnetic_order": "none"}, "notes_on_the_results": {"notes": ["Without the coupling, neither edge is a threefold level that lies clear of the other bands, so no split-off energy is given."]}, "run_times": {"this_property": ["r²SCAN+SOC single point with band energies (30 atoms, 45 k-points, with a search for the band edges over many further k-points): 17 s on 16 vCPUs (AMD EPYC)."]}}